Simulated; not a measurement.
{"material": "amorphous SiO₂/largely crystalline HfO₂ with an oxide layer of Ga", "family": "dipole layers between amorphous silica and largely crystalline hafnia", "design": {"dopant": "Ga", "codopant": null, "share": 50}, "added_cations_1e14_per_cm2": {"Ga": 7.26}, "method": "Learned potentials made this structure. NEP89 quenched the two films, and PET-MAD relaxed them, and then, with every mass set to 25 u, melted the middle of the stack at 5000 K, held it at 3200 K for 4.5 ps, cooled it to 1400 K in 9 ps and then to 100 K, and relaxed it. r²SCAN at 500 eV (PAW, Γ point, dipole correction) then relaxed it for up to 12 steps, towards 0.12 eV/Å. Atoms tagged 0 stayed where the potentials put them, and those tagged 2 moved as one body. The undoped stacks' and crystalline oxides' values were calculated beforehand in the DFT code, with the same PAW files. A threshold shift is the vacuum step of a blank, which is the same stack with a layer of HfO₂, less this stack's.", "check_against_measurements": "This method missed its check: for six elements, differences between mean shifts were 0.32 V off, where 0.25 was allowed and predicting no change gives 0.44. That supports a large change's direction, and not its size. The other quantities are unchecked. No measured shift was compared for Ga.", "limits": "There is no silicon channel, gate metal or fixed charge, and the layer was put at the interface by hand. The potentials have no explicit long-range electrostatics. PET-MAD's energies favour large dipoles more than r²SCAN's do, so it probably exaggerates differences between layers. The slab's free faces can set its gap. The melt's height is fixed by an assumed volume for each oxide, which the added thickness mostly repeats.", "note": "This is one small glass. Its step scatters from glass to glass by 0.6 to 1.2 V, depending on the layer, so only the mean of many is a prediction. A state's shares are as the DFT code divides it among the atoms, and another division would give other shares.", "zero_of_the_shifts": "The blank only adds HfO₂ to HfO₂, which should shift nothing, yet its vacuum step lies 0.26 ± 0.05 V from that of the stack with no layer, for an unknown cause. So the zero of these shifts is unsure by about that much, and those from the blank were mostly more negative than the measured ones.", "threshold_shift_of_all_cells_V": {"mean": 0.137, "standard_error": 0.067, "cells": 128, "mean_from_the_stack_with_no_layer": 0.402}, "r2SCAN": {"vacuum_step_hafnia_less_silica_eV": -0.967, "slab_gap_eV": 3.186, "highest_filled_state_shares": {"O": 0.96, "Si": 0.0, "Hf": 0.04, "Ga": 0.0}, "lowest_empty_state_shares": {"O": 0.56, "Si": 0.04, "Hf": 0.05, "Ga": 0.35}, "threshold_shift_V": -0.456, "largest_force_left_eV_per_angstrom": 0.067, "dopants": {"Ga": {"effective_coordination_number": 3.77, "oxygen_bond_angstrom": 1.855, "share_of_its_oxygens_on_Si": 0.61, "share_of_its_oxygens_on_Hf": 0.43}}, "Si_O_Si_bridges": 38, "oxygens_on_one_Si": 20, "O_O_bonds": 0}, "structure_from_the_learned_potentials": {"cell_angstrom": [10.5, 10.5, 29.0], "elements": "O O Si O O O O O O Si Si O Si Si Si O O O Si O O O Si O O O Si Si O O Si O O O Si O Si O O Si O O O O O Si O Si O Si Si O O Si Si Si O O O O O Si O O O O Si Si O O O O Hf Hf O Hf O O Hf O Hf O O Hf Hf O Hf O Hf O O O O O O Hf O O O O O Hf O Hf O O Hf Hf O O Hf O O O O O O O O O Hf O O O O Hf O O Hf Hf Hf O O Hf O Hf Hf O O O O O Hf O Ga O Ga Ga O O Ga Ga O O O O Ga O Ga O O Ga O O", "tags": "10000100011111010100010000011110100100011101110110011100100100010010101011121212111122212122221111112211112121212221212212112212111122222222112211111111111111111111", "positions_angstrom": [[5.364, 4.6, 10.328], [2.27, 1.735, 8.603], [4.449, 5.534, 6.405], [8.019, 7.15, 5.413], [8.524, 3.012, 6.637], [0.811, 3.884, 10.494], [5.318, 6.712, 5.664], [0.569, 9.319, 8.853], [6.514, 10.289, 7.903], [2.922, 0.766, 9.808], [4.922, 7.302, 16.049], [6.094, 8.629, 10.161], [1.133, 2.174, 14.958], [1.236, 0.349, 12.566], [6.81, 8.898, 8.72], [8.908, 4.256, 11.503], [5.598, 1.404, 6.04], [8.353, 9.038, 9.303], [6.651, 0.181, 6.305], [6.735, 7.722, 7.611], [9.37, 0.597, 8.056], [1.063, 1.754, 13.369], [8.494, 4.187, 7.75], [1.124, 5.967, 8.528], [9.398, 8.479, 7.104], [2.342, 7.92, 7.382], [1.857, 1.486, 7.015], [9.803, 3.337, 10.364], [4.296, 1.299, 10.464], [4.53, 6.082, 12.236], [8.934, 0.594, 11.824], [7.057, 4.287, 8.45], [3.947, 3.426, 12.015], [2.818, 5.676, 6.311], [5.484, 4.293, 8.795], [1.389, 7.595, 15.216], [4.62, 2.615, 6.538], [8.17, 0.663, 5.868], [8.886, 5.684, 7.334], [7.049, 8.548, 11.524], [1.6, 9.71, 13.708], [8.025, 7.263, 11.4], [1.88, 10.378, 6.783], [6.274, 8.327, 12.943], [6.444, 2.406, 11.349], [1.302, 5.417, 10.06], [4.791, 5.529, 8.001], [4.112, 4.886, 11.31], [7.748, 10.05, 11.627], [1.972, 9.331, 8.017], [1.638, 6.504, 7.062], [9.344, 1.81, 10.768], [7.374, 6.102, 14.316], [7.652, 4.602, 15.06], [9.27, 1.555, 6.733], [6.573, 7.714, 5.991], [0.414, 6.429, 10.924], [0.367, 1.914, 6.456], [4.869, 4.063, 5.806], [7.065, 4.08, 16.453], [4.868, 2.918, 8.139], [9.285, 6.987, 6.451], [3.149, 9.836, 9.009], [7.035, 3.361, 19.06], [9.59, 3.572, 8.778], [6.321, 9.27, 5.518], [4.897, 2.101, 11.754], [9.541, 9.507, 8.36], [2.007, 0.545, 11.166], [3.066, 2.214, 6.218], [2.862, 5.366, 10.419], [0.346, 6.641, 6.06], [3.231, 1.664, 17.482], [8.528, 10.181, 19.431], [1.361, 8.417, 17.691], [3.091, 0.851, 22.05], [6.699, 0.387, 19.951], [8.341, 9.943, 21.571], [4.793, 10.214, 19.42], [6.59, 7.538, 23.584], [10.08, 7.385, 18.187], [8.226, 6.284, 18.15], [10.028, 6.779, 13.553], [6.628, 2.328, 17.466], [10.091, 6.099, 22.061], [3.087, 4.725, 23.535], [8.344, 3.434, 23.158], [3.974, 8.541, 15.686], [4.842, 8.686, 23.155], [4.905, 1.333, 13.188], [1.342, 7.215, 21.769], [4.84, 1.97, 21.764], [4.841, 7.217, 21.766], [3.089, 9.975, 23.518], [9.088, 9.338, 14.613], [8.179, 4.81, 19.497], [4.746, 6.643, 17.514], [10.212, 1.626, 15.735], [8.582, 1.514, 13.158], [10.191, 6.026, 19.867], [10.089, 7.537, 23.584], [3.091, 6.098, 22.061], [1.855, 3.024, 18.272], [10.345, 1.902, 18.086], [7.098, 1.231, 15.572], [6.532, 7.908, 16.123], [6.59, 6.101, 22.058], [0.382, 5.662, 15.459], [10.095, 2.285, 23.578], [8.439, 1.21, 17.911], [8.341, 8.689, 23.156], [6.861, 3.602, 13.954], [8.346, 4.693, 21.578], [1.345, 1.969, 21.759], [1.336, 9.941, 21.571], [9.256, 4.516, 15.034], [6.593, 9.981, 23.527], [3.006, 0.679, 19.936], [4.846, 9.942, 21.572], [10.096, 4.727, 23.536], [1.256, 4.731, 19.26], [3.091, 2.281, 23.584], [6.441, 6.028, 19.978], [0.778, 5.677, 17.481], [4.837, 4.691, 21.579], [4.84, 3.434, 23.16], [5.906, 8.52, 19.007], [6.592, 4.728, 23.529], [2.284, 9.352, 16.133], [4.61, 6.892, 19.456], [1.63, 9.645, 19.412], [2.945, 5.785, 19.83], [8.34, 7.218, 21.767], [10.093, 0.85, 22.051], [6.591, 2.288, 23.58], [1.341, 8.685, 23.156], [6.591, 0.852, 22.053], [3.094, 7.535, 23.587], [10.09, 9.979, 23.526], [8.342, 1.969, 21.765], [1.255, 0.478, 17.829], [4.79, 2.41, 16.195], [1.344, 3.434, 23.157], [1.341, 4.69, 21.576], [0.254, 8.423, 13.995], [10.141, 0.874, 19.858], [5.675, 6.67, 13.433], [8.733, 0.721, 14.934], [10.274, 10.241, 12.107], [2.31, 1.208, 15.628], [5.665, 2.041, 14.64], [7.703, 3.096, 12.396], [5.014, 1.57, 18.471], [8.5, 8.867, 17.907], [10.249, 8.8, 19.668], [9.907, 3.633, 19.019], [8.14, 7.71, 15.082], [3.592, 10.157, 17.58], [7.079, 7.681, 17.908], [3.38, 8.543, 19.707], [9.5, 7.074, 16.14], [9.417, 6.264, 11.876], [4.795, 6.191, 14.934], [1.295, 3.763, 15.192]]}, "structure_after_r2SCAN": {"cell_angstrom": [10.5, 10.5, 29.0], "elements": "O O Si O O O O O O Si Si O Si Si Si O O O Si O O O Si O O O Si Si O O Si O O O Si O Si O O Si O O O O O Si O Si O Si Si O O Si Si Si O O O O O Si O O O O Si Si O O O O Hf Hf O Hf O O Hf O Hf O O Hf Hf O Hf O Hf O O O O O O Hf O O O O O Hf O Hf O O Hf Hf O O Hf O O O O O O O O O Hf O O O O Hf O O Hf Hf Hf O O Hf O Hf Hf O O O O O Hf O Ga O Ga Ga O O Ga Ga O O O O Ga O Ga O O Ga O O", "tags": "10000100011111010100010000011110100100011101110110011100100100010010101011121212111122212122221111112211112121212221212212112212111122222222112211111111111111111111", "positions_angstrom": [[5.351, 4.642, 10.316], [2.27, 1.735, 8.603], [4.449, 5.534, 6.405], [8.019, 7.15, 5.413], [8.524, 3.012, 6.637], [0.772, 3.939, 10.524], [5.318, 6.712, 5.664], [0.569, 9.319, 8.853], [6.514, 10.289, 7.903], [2.892, 0.769, 9.811], [4.664, 7.738, 15.922], [6.042, 8.7, 10.136], [0.901, 2.567, 14.802], [1.116, 0.62, 12.542], [6.81, 8.898, 8.72], [8.836, 4.375, 11.453], [5.598, 1.404, 6.04], [8.352, 9.028, 9.3], [6.651, 0.181, 6.305], [6.735, 7.722, 7.611], [9.37, 0.597, 8.056], [0.873, 2.085, 13.214], [8.494, 4.187, 7.75], [1.124, 5.967, 8.528], [9.398, 8.479, 7.104], [2.342, 7.92, 7.382], [1.857, 1.486, 7.015], [9.756, 3.422, 10.379], [4.258, 1.294, 10.476], [4.518, 6.148, 12.177], [8.816, 0.749, 11.827], [7.057, 4.287, 8.45], [3.892, 3.483, 11.966], [2.818, 5.676, 6.311], [5.484, 4.293, 8.795], [1.203, 7.959, 15.14], [4.62, 2.615, 6.538], [8.17, 0.663, 5.868], [8.886, 5.684, 7.334], [6.99, 8.672, 11.498], [1.44, 10.084, 13.779], [7.919, 7.356, 11.374], [1.88, 10.378, 6.783], [6.222, 8.522, 12.927], [6.382, 2.468, 11.312], [1.27, 5.457, 10.068], [4.791, 5.529, 8.001], [4.088, 4.943, 11.277], [7.684, 10.169, 11.563], [1.972, 9.331, 8.017], [1.638, 6.504, 7.062], [9.282, 1.904, 10.752], [7.162, 6.398, 14.28], [7.481, 4.91, 14.977], [9.27, 1.555, 6.733], [6.573, 7.714, 5.991], [0.363, 6.486, 10.888], [0.367, 1.914, 6.456], [4.869, 4.063, 5.806], [6.865, 4.437, 16.365], [4.868, 2.918, 8.139], [9.285, 6.987, 6.451], [3.149, 9.836, 9.009], [6.756, 3.874, 18.972], [9.59, 3.572, 8.778], [6.321, 9.27, 5.518], [4.844, 2.154, 11.728], [9.541, 9.507, 8.36], [1.925, 0.642, 11.148], [3.066, 2.214, 6.218], [2.827, 5.423, 10.412], [0.346, 6.641, 6.06], [2.934, 2.186, 17.37], [8.251, 10.715, 19.281], [1.066, 8.974, 17.54], [2.786, 1.444, 21.904], [6.416, 0.943, 19.762], [8.036, 10.535, 21.425], [4.495, 10.756, 19.284], [6.284, 8.13, 23.438], [9.808, 7.912, 18.025], [7.945, 6.791, 17.98], [9.917, 7.094, 13.455], [6.363, 2.762, 17.432], [9.785, 6.691, 21.915], [2.782, 5.317, 23.388], [8.039, 4.026, 23.011], [3.769, 9.008, 15.548], [4.537, 9.278, 23.009], [4.834, 1.439, 13.184], [1.037, 7.807, 21.622], [4.534, 2.562, 21.618], [4.536, 7.809, 21.62], [2.783, 10.567, 23.372], [8.857, 9.694, 14.522], [7.889, 5.35, 19.358], [4.443, 7.123, 17.396], [9.984, 2.038, 15.581], [8.414, 1.709, 13.111], [9.895, 6.598, 19.721], [9.784, 8.129, 23.438], [2.786, 6.69, 21.915], [1.56, 3.58, 18.14], [10.095, 2.461, 17.992], [6.871, 1.557, 15.557], [6.274, 8.308, 15.99], [6.285, 6.694, 21.912], [0.192, 6.07, 15.36], [9.789, 2.877, 23.431], [8.207, 1.723, 17.786], [8.036, 9.281, 23.01], [6.729, 3.878, 13.868], [8.041, 5.286, 21.432], [1.04, 2.561, 21.613], [1.031, 10.533, 21.424], [9.079, 4.871, 14.973], [6.288, 10.573, 23.381], [2.7, 1.226, 19.792], [4.541, 10.534, 21.426], [9.79, 5.319, 23.389], [0.964, 5.274, 19.154], [2.786, 2.874, 23.438], [6.167, 6.613, 19.826], [0.528, 6.193, 17.374], [4.531, 5.283, 21.432], [4.535, 4.026, 23.013], [5.594, 9.066, 18.831], [6.286, 5.32, 23.383], [2.084, 9.817, 15.986], [4.308, 7.436, 19.325], [1.333, 10.189, 19.285], [2.642, 6.349, 19.695], [8.034, 7.81, 21.621], [9.788, 1.442, 21.905], [6.286, 2.88, 23.434], [1.036, 9.277, 23.009], [6.286, 1.444, 21.906], [2.788, 8.127, 23.441], [9.785, 10.571, 23.38], [8.037, 2.561, 21.618], [0.994, 1.05, 17.746], [4.558, 2.837, 16.08], [1.038, 4.026, 23.011], [1.036, 5.282, 21.43], [0.019, 8.785, 13.973], [9.85, 1.426, 19.737], [5.516, 6.892, 13.394], [8.503, 1.053, 14.926], [10.172, 10.415, 12.138], [2.079, 1.639, 15.497], [5.46, 2.33, 14.602], [7.573, 3.292, 12.349], [4.676, 2.136, 18.402], [8.205, 9.388, 17.748], [9.947, 9.347, 19.511], [9.621, 4.182, 18.928], [7.855, 8.081, 14.96], [3.328, 10.681, 17.439], [6.796, 8.192, 17.796], [3.08, 9.091, 19.578], [9.268, 7.505, 15.979], [9.36, 6.426, 11.829], [4.508, 6.597, 14.843], [1.091, 4.155, 15.02]]}, "run_times": ["melt and quench of 2 cells with the learned potential PET-MAD, 64 runs (164 atoms): 2,658 to 6,344 s each on 4 vCPUs (AMD EPYC, Intel Xeon).", "r²SCAN relaxation, 128 runs (164 atoms): 89 to 1,094 s each on 16 vCPUs (AMD EPYC, Intel Xeon).", "HSE06 single point, 4 runs (164 atoms): 358 to 728 s each on 16 vCPUs (AMD EPYC, Intel Xeon)."]}